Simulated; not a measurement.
{"formula": "Ba3GeO5", "space_group": "I4/mcm", "property": "vacancy", "of": {"defect": "O vacancy", "site": ["O", "16l", 0.1348, 0.6348, 0.3424], "charge": 0}, "method": {"name": "r²SCAN supercell, relaxed in a fixed cell", "program": "dft", "known_error": "In 25 pure metals the vacancy's energy was 0.3 eV from the measured one on average and up to 1.1 eV off, and O's in twelve oxides 0.8 eV and up to 1.9; no alloy or metallic compound was checked, and of magnetic compounds only two oxides, whose O vacancies were 0.3 and 0.9 eV too high."}, "notes": ["It is in a supercell of 72 atoms that repeats every 10.4 Å.", "In the compound the chemical potential of O is at most its element's, and wherever it is lower, the vacancy costs less by as much.", "Only the neutral defect was calculated, though in a crystal with a gap a charged one may cost less.", "An element's sites are numbered in the order in which the structure lists them.", "The remaining notes are on the crystal's structure and ground state.", "The gap in r²SCAN is typically 20 to 30% too narrow, by our tests."], "values": {"formation_energy_with_its_atom_put_in_its_element_eV": 4.19, "the_same_with_no_atom_moved_eV": 4.79, "element_as": "O₂ molecules", "change_of_net_moment_muB": 0.0}, "structure": {"cell": {"a": 7.319, "c": 11.636}, "sites": [["Ba", "4a", 0, 0, 0.25], ["Ba", "8h", 0.1818, 0.6818, 0], ["Ge", "4b", 0, 0.5, 0.25], ["O", "4c", 0, 0, 0], ["O", "16l", 0.1348, 0.6348, 0.3424]], "relaxed_in": "r²SCAN", "starting_structure": "a calculated one from the Materials Project"}, "ground_state": {"method": "r²SCAN", "program": "dft", "energy_above_hull_meV_per_atom": 0, "magnetic_order": "none"}, "notes_on_the_results": {"notes": ["Of the sites that DFT relaxed, the cheapest is O2.", "Relaxing moves the nearest atom, Ge, by 0.21 Å inwards.", "The crystal's gap in r²SCAN is 3.64 eV, and the vacancy leaves no level deep in it, and no free electrons or holes. Its filled levels lie up to about 0.2 eV above the valence band, so any electrons that it frees lie there or lower.", "A learned potential (PET-OMat) gave DFT its first guesses. It finds the crystal itself ready to distort, which may be its own error, so it didn't look for other minima, and one may be lower. Also relaxed: O1, 2.26 eV higher (its largest move is Ba's 0.10 Å and its highest filled level lies about 3.1 eV above the valence band)."]}, "run_times": {"this_property": ["The learned potential PET-OMat, relaxations of a supercell with a vacancy (71 atoms, 2 defect positions): 62 s on 16 vCPUs (AMD EPYC).", "r²SCAN relaxation in a fixed cell, 3 runs (4 k-points): from 20 s (71 atoms, 6 steps) to 33 s (71 atoms, 8 steps) on 16 vCPUs (AMD EPYC), summing to 77 s.", "r²SCAN single point, 6 runs: from 18 s (71 atoms, 4 k-points, spin-polarised) to 58 s (72 atoms, 3×3×3 k-mesh) on 16 vCPUs, summing to 3.2 min.", "r²SCAN single point, 4 runs: from 7 s (18 atoms, 16 k-points) to 34 s (71 atoms, 4 k-points) on 4 vCPUs (AMD EPYC), summing to 74 s.", "Together these used 93 vCPU-minutes.", "Its runs, timed or not, include those on the perfect crystal, but not any shared ones behind its element's energy."]}}